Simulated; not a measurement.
{"formula": "AlP2O6F", "space_group": "C2/c", "property": "Bader charges", "method": {"name": "r²SCAN, with Bader's analysis of the density", "program": "our DFT code", "known_error": "In our tests on over 100 crystals, our DFT code's and VASP's mean charges of an element differed by 0.01 e in the median, and by about 0.3 e at most, in perchlorates, where our DFT code's match a calculation with all the electrons."}, "notes": ["A Bader charge is not an oxidation state: in a salt it's usually smaller, and in an alloy it also counts how the atoms share the space.", "Our own script averages the atoms' charges, and gives any maximum of the density on a bond between two like atoms of a non-metal or metalloid to those atoms.", "The remaining notes are on the crystal's structure and ground state.", "The gap in r²SCAN is typically 20 to 30% too narrow, by our tests."], "values": {"mean_charges_e": {"Al": 2.65, "P": 3.92, "O": -1.6, "F": -0.9}, "mean_basin_volumes_Å3": {"Al": 3.3, "P": 2.7, "O": 15.5, "F": 17.1}}, "structure": {"cell": {"a": 10.874, "b": 11.795, "c": 4.139, "beta": 111.33}, "sites": [["Al", "4e", 0, 0.231, 0.25], ["P", "8f", 0.237, 0.4183, 0.5657], ["O", "8f", 0.1257, 0.1187, 0.366], ["O", "8f", 0.1282, 0.3412, 0.3722], ["O", "8f", 0.2168, 0.4562, 0.9073], ["F", "4e", 0, 0.7678, 0.25]], "relaxed_in": "r²SCAN", "starting_structure": "a calculated one from the Alexandria database"}, "ground_state": {"method": "r²SCAN", "program": "our DFT code", "energy_above_hull_meV_per_atom": 89, "magnetic_order": "none"}, "notes_on_the_results": {"notes": ["The basins leave out 4% of the cell, where the density is under 0.001 electrons per bohr³."]}, "run_times": {"this_property": ["Our DFT code, r²SCAN single point with Bader charges (20 atoms, 160 k-points): 15 s on 16 vCPUs (AMD EPYC)."]}}